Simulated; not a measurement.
{"formula": "Y3Ga5O12", "space_group": "Ia-3d", "property": "an insulator's quasiparticle gap, with spin–orbit coupling", "method": {"name": "G₀W₀ with spin–orbit coupling, starting from the crystal as relaxed in r²SCAN", "program": "dft", "run_in": "G₀W₀ with spin–orbit coupling", "as_run": ["G₀W₀ from r²SCAN, by the DFT code, on the structure that r²SCAN relaxed in the DFT code, with the screening's full dependence on frequency and without phonons. Each band edge is then moved as spin–orbit coupling moves it in r²SCAN."], "by_quantity": ["band gap, least direct gap: G₀W₀ from r²SCAN, plus r²SCAN's shift by spin–orbit coupling"], "in_general": "One step of many-body perturbation theory corrects the band edges, usually r²SCAN's. With elements beyond Ni, each then moves as spin–orbit coupling moves it in r²SCAN. Excitons and phonons are left out. On 23 heavy-atom crystals it missed measured gaps by 0.2 eV on average and 0.9 at worst, mostly too wide. Beyond those, CsF's was 0.8 too narrow. Copper's filled d levels make gaps about 1 eV too narrow, probably partly because our basis is incomplete. The DFT code calculates the quasiparticle levels, and r²SCAN's with and without the coupling. Our own scripts extrapolate the first in plane waves and k-points, interpolate them onto the crystal's denser bands, and add the coupling's effect.", "caveats": ["No parameter was fitted to measurement, but r²SCAN is G₀W₀'s usual start here because it came nearest to measured gaps in tests, which may have included this crystal."]}, "notes": ["G₀W₀ from r²SCAN, by the DFT code, on the structure that r²SCAN relaxed in the DFT code, with the screening's full dependence on frequency and without phonons. Each band edge is then moved as spin–orbit coupling moves it in r²SCAN."], "structure": {"cell": {"a": 12.282}, "sites": [["Y", "24c", 0.125, 0, 0.25], ["Ga", "16a", 0, 0, 0], ["Ga", "24d", 0.375, 0, 0.25], ["O", "96h", 0.0276, 0.0552, 0.6499]], "relaxed_in": "r²SCAN", "starting_structure": "a measured one from the Crystallography Open Database"}, "values": {"band_gap_by_G₀W₀_plus_r²SCAN's_shift_by_spin–orbit_coupling_in_eV": 6.03, "least_direct_gap_by_G₀W₀_plus_r²SCAN's_shift_by_spin–orbit_coupling_in_eV": 6.03, "excess_of_the_least_direct_gap_over_the_band_gap_by_G₀W₀_plus_r²SCAN's_shift_by_spin–orbit_coupling_in_eV": 0}, "notes_on_the_results": {"notes": ["Band gap in G₀W₀, with spin–orbit coupling: 6.03 eV, direct, at Γ. Other k-points, in another valley or along a flat band, lie so near an edge in energy that whether the gap is direct is too close to tell. Taken at face value, the valence band is 0.05 eV lower at N than at Γ. Without the coupling the band gap is 6.04 eV. The steps and the error that follow are of that gap.", "In r²SCAN, G₀W₀'s two edge states lie 4.27 eV apart. With bare exact exchange in place of r²SCAN's exchange and correlation they would lie 13.8 eV apart, so screening takes back 7.8 eV. The quasiparticles' weights Z are 0.79 at the top and 0.84 at the bottom.", "Convergence: 8 k-points, with the screening and the empty bands cut off at 100 eV, give an unconverged 5.65 eV. Extrapolating the mesh, from 2 and 8 points, changes that by −0.01 eV. Extrapolating the basis, by runs with harder PAW files and cutoffs of up to 260 eV on a coarser mesh, and by a remainder that is fitted to higher cutoffs in small cells, changes it by +0.40 eV. The numerical error is about ±0.08 eV, mostly from the basis."], "on_the_method": {"caveats": ["The numerical error is about ±0.08 eV, mostly from the basis."], "uncertainty_of_the_calculation": {"band gap": "0.08 eV"}}}, "run_times": {"this_calculation": ["G₀W₀@r²SCAN quasiparticle energies with their ground state, 2 runs (80 atoms, 2,443 bands, 100 eV screening cutoff): 4.7 min (1 k-point) and 15 min (2 k-points) on 16 vCPUs (AMD EPYC).", "G₀W₀@r²SCAN quasiparticle energies with their ground state, 3 runs (80 atoms): from 18 min (1 k-point, 4,878 bands, 165 eV screening cutoff) to 2.2 h (1 k-point, 9,238 bands, 260 eV screening cutoff) on 60 vCPUs (AMD EPYC), summing to 2.8 h.", "G₀W₀@r²SCAN quasiparticle energies with their ground state (80 atoms, 1 k-point, 2,683 bands, 105 eV screening cutoff): 6.2 min on 32 vCPUs (AMD EPYC).", "r²SCAN+SOC single point with band energies (80 atoms, 3×3×3 k-mesh, with a search for the band edges over many further k-points): 42 min on 16 vCPUs (AMD EPYC).", "Together these used 186 vCPU-hours."]}}